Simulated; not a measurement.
{"formula": "CsAcHfS4", "space_group": "P2_1/m", "property": "electric field gradients and quadrupole couplings", "method": {"name": "r²SCAN+rVV10", "program": "dft", "known_error": "In our tests on 74 crystals, 83 quadrupole couplings of various elements lay typically 10% from the measured ones, and within 25% four times in five, though small ones can be far off."}, "notes": ["The gradients are for atoms at rest. Vzz is the tensor's principal value of largest size. A coupling is the size of eQVzz/h, for the isotope's tabulated quadrupole moment Q (Stone, IAEA, INDC(NDS)-0833, 2021). A site's number counts its element's sites in the structure's order.", "Spin–orbit coupling is left out, which can move the gradients at and beside Hf. In our tests it moved some heavy elements' by next to nothing, and Bi's in Bi₂Se₃ by over half.", "We haven't compared a gradient at Ac with measurement, so the known error doesn't cover it.", "The remaining notes are on the crystal's structure and ground state.", "The gap in r²SCAN+rVV10 is typically 20 to 30% too narrow, by our tests."], "caution": "Some of these results are doubtful; see the notes after them.", "structure": {"cell": {"a": 7.196, "b": 6.983, "c": 9.531, "beta": 108.65}, "sites": [["Cs", "2e", 0.2215, 0.25, 0.4376], ["Ac", "2e", 0.2726, 0.25, 0.9467], ["Hf", "2e", 0.7193, 0.25, 0.8209], ["S", "2e", 0.9227, 0.25, 0.6689], ["S", "2e", 0.9253, 0.25, 0.0689], ["S", "4f", 0.5048, 0.0082, 0.208]], "relaxed_in": "r²SCAN+rVV10", "starting_structure": "a calculated one from the Alexandria database"}, "values": {"sites": {"Cs": {"Vzz_1e21_V_per_m2": 4.17, "asymmetry": 0.46, "isotope": "133Cs", "quadrupole_coupling_size_MHz": 0.346, "highest_NQR_line_MHz": 0.073}, "Ac": {"Vzz_1e21_V_per_m2": 21.2, "asymmetry": 0.47}, "Hf": {"Vzz_1e21_V_per_m2": -18.6, "asymmetry": 0.21, "isotope": "177Hf", "quadrupole_coupling_size_MHz": 1512, "highest_NQR_line_MHz": 323}, "S1": {"Vzz_1e21_V_per_m2": -2.16, "asymmetry": 0.87, "Vzz_axis": "towards a neighbouring Hf", "isotope": "33S", "quadrupole_coupling_size_MHz": 3.62, "highest_NQR_line_MHz": 2.02}, "S2": {"Vzz_1e21_V_per_m2": -2.95, "asymmetry": 0.7, "Vzz_axis": "towards a neighbouring Hf", "isotope": "33S", "quadrupole_coupling_size_MHz": 4.95, "highest_NQR_line_MHz": 2.67}, "S3": {"Vzz_1e21_V_per_m2": -2.87, "asymmetry": 0.2, "Vzz_axis": "at 14° to its shortest bond (to Hf)", "isotope": "33S", "quadrupole_coupling_size_MHz": 4.82, "highest_NQR_line_MHz": 2.43}}}, "ground_state": {"method": "r²SCAN+rVV10", "program": "dft", "energy_above_hull_meV_per_atom": 106, "magnetic_order": "none"}, "notes_on_the_results": {"notes": ["By Löwdin's projections, S1's p orbital along the axis of Vzz holds 1.55 electrons, and the two across it 1.57 each on average; S2's p orbital along the axis of Vzz holds 1.54 electrons, and the two across it 1.56 each on average; S3's p orbital along the axis of Vzz holds 1.55 electrons, and the two across it 1.54 each on average. These counts move charge from anions to cations, so they compare only between sites with like neighbours, and to about 0.03 electron. In our tests an imbalance of under 0.2 electron followed the gradient poorly.", "Where the asymmetry is near 1, Vzz's sign and axis say little."]}, "run_times": {"this_property": ["r²SCAN+rVV10 single point with electric field gradients (14 atoms, 90 k-points): 23 s on 16 vCPUs (Intel Xeon).", "r²SCAN+rVV10 single point (14 atoms, 90 k-points): 17 s on 16 vCPUs (AMD EPYC).", "Together these used 11 vCPU-minutes."]}}